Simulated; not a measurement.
{"material": "amorphous Ta₃₁Ti₃₁Bi₁₇Te₂₁ oxide", "nominal_atomic_percent": {"Bi": 5.54, "O": 67.43, "Ta": 10.1, "Te": 6.84, "Ti": 10.1}, "how_its_cells_were_made": "The learned potential PET-MAD-S 1.6 cooled 6 melts of about 102 atoms (starting temperature 4100 to 4400 K) at 90 to 97 K/ps, with its pressure corrected to DFT's, to 45% of their starting temperature, and then to 300 K in a few ps. VASP, in r²SCAN+rVV10 without spin, then relaxed each glass's atoms and volume at 0 K. Springs kept the hot anions from pairing. So fast a quench leaves more disorder than a real glass has, and the composition may really crystallise or unmix.", "cell": "Number 2 of 6. One cell's values scatter about the glass's.", "atoms_in_the_cell": {"Bi": 5, "O": 69, "Ta": 11, "Te": 7, "Ti": 10}, "structure": {"method": "A learned potential's quench, last relaxed in r²SCAN+rVV10 by our DFT code.", "cubic_cell_side_angstrom": 11.111, "positions_angstrom": {"Bi": [[1.89, 1.3, 8.92], [5.14, 1.13, 6.35], [3.58, 0.1, 3.2], [3.76, 8.1, 1.5], [10.38, 5.42, 4.85]], "O": [[0.84, 2.9, 3.94], [5.45, 8.47, 11.02], [8.24, 5.79, 4.18], [5.59, 1.16, 3.81], [10.64, 4.25, 8.65], [4.5, 5.92, 9.69], [3.2, 2.36, 10.32], [2.15, 4.62, 9.65], [2.03, 5.99, 1.0], [10.04, 7.74, 4.66], [5.23, 3.93, 7.98], [6.05, 10.38, 7.2], [3.01, 1.35, 5.29], [10.36, 10.07, 1.5], [8.56, 9.95, 3.6], [6.22, 2.83, 10.31], [7.54, 8.15, 5.62], [9.26, 6.87, 8.51], [3.97, 0.53, 8.16], [10.63, 4.89, 2.7], [3.56, 8.74, 7.05], [4.93, 5.6, 5.55], [8.56, 9.38, 7.73], [1.39, 9.47, 8.3], [4.46, 11.08, 10.68], [9.42, 2.03, 3.43], [0.57, 2.14, 6.45], [11.1, 1.94, 10.14], [10.61, 5.53, 10.85], [6.44, 0.93, 0.81], [6.91, 7.59, 2.86], [7.11, 5.22, 9.63], [6.74, 1.59, 8.04], [1.2, 10.91, 10.46], [0.12, 1.21, 1.73], [4.93, 9.93, 2.02], [8.6, 3.08, 9.95], [6.55, 3.28, 5.03], [8.89, 0.87, 1.0], [7.05, 3.23, 1.98], [5.95, 5.07, 3.32], [10.19, 9.5, 10.23], [7.83, 9.6, 0.95], [4.39, 10.24, 4.97], [4.46, 2.41, 1.65], [2.78, 3.39, 7.27], [9.51, 3.32, 1.03], [0.98, 3.58, 0.82], [2.7, 8.79, 10.95], [0.24, 7.94, 0.51], [7.48, 5.76, 6.75], [9.55, 7.33, 2.03], [2.98, 6.32, 7.37], [10.83, 0.22, 4.44], [7.98, 7.34, 10.92], [1.14, 7.24, 9.2], [6.36, 7.72, 8.49], [1.06, 7.01, 3.15], [0.3, 6.54, 7.0], [6.66, 10.46, 9.65], [3.61, 7.59, 4.45], [2.34, 9.38, 2.86], [9.49, 3.54, 5.6], [1.36, 8.58, 5.54], [9.09, 0.5, 9.51], [5.76, 6.0, 0.94], [2.12, 4.96, 5.17], [8.97, 0.87, 6.62], [3.91, 3.5, 4.08]], "Ta": [[6.19, 6.74, 10.29], [2.03, 2.9, 5.51], [1.72, 7.9, 7.31], [7.84, 2.36, 0.52], [5.6, 2.91, 3.27], [7.88, 7.6, 7.45], [9.77, 0.16, 2.94], [10.45, 0.19, 10.97], [3.58, 4.89, 8.33], [0.1, 6.28, 1.43], [8.01, 0.06, 8.07]], "Te": [[4.9, 10.08, 8.92], [2.66, 4.28, 0.35], [4.76, 8.51, 5.63], [3.6, 5.54, 4.14], [7.07, 3.61, 8.54], [0.67, 8.74, 3.79], [7.3, 5.88, 2.16]], "Ti": [[6.75, 5.06, 5.22], [8.37, 8.16, 4.01], [4.83, 1.75, 11.09], [10.85, 6.06, 8.71], [1.12, 8.93, 10.18], [6.2, 10.16, 0.58], [9.25, 8.48, 0.52], [10.88, 2.89, 2.4], [10.07, 1.88, 5.49], [10.39, 3.63, 10.36]]}}, "density": {"method": "The volume that VASP's r²SCAN+rVV10 gave after the learned potential's quench.", "known_error": "It was 4% from the measured density (root mean square) in 45 oxide glasses and dense films.", "g_per_cm3": 6.67}, "thermal_conductivity": {"method": "Calculated by the harmonic theory of Allen and Feldman, in r²SCAN+rVV10 without spin, by our plane-wave PAW DFT code. That relaxed the cell's atoms again at its volume, to 0.003 eV/Å, and found its force constants by perturbation theory, at 500 eV and Γ. They were interpolated to 4×4×4 wavevectors, with the long-ranged forces of the Born charges. A mode's diffusivity sums its couplings to the others by the heat flux, and we gave that sum's delta function a Gaussian's standard deviation of 1.1 meV, which is four spacings of the lower half of the modes. The modes have Bose–Einstein statistics, and the structure is frozen at every temperature. Anharmonicity, the long free paths of sound waves, any electrons' heat and a film's interfaces are left out.", "known_error": "It usually reads low, and it failed its check on films. For about 55 bulk oxide glasses at room temperature, it gave a median 0.8 of the measured value, and 0.65 to 1.1 for eight in ten. About a quarter of those were measured as diffusivities, which we multiplied by our own heat capacities. For 19 oxide and nitride films the median was 0.8 too, but that range was 0.5 to 1.6, and it predicted the changes between one laboratory's films no better than assuming none. In–Zn and In–Ga–Zn oxides read 0.45 to 0.75, and no oxide of Hf or Zr could be checked. Other temperatures are nearly unchecked, and the cold values can be much lower still, as Si₃N₄'s was at 100 K.", "at_300_k_w_per_m_k": 0.749, "along_x_y_and_z_at_300_k_w_per_m_k": [0.684, 0.812, 0.753], "by_temperature_w_per_m_k": {"100 K": 0.359, "150 K": 0.506, "200 K": 0.615, "250 K": 0.693, "300 K": 0.749, "400 K": 0.821, "500 K": 0.861, "600 K": 0.885}}, "dielectric_response": {"method": "Perturbation theory in r²SCAN+rVV10 by our DFT code, on a shifted 2×2×2 mesh, with the ions' part from the harmonic modes at Γ. One soft mode can dominate that part in a cell.", "known_error": "These weren't themselves checked against measurements. In 356 oxide cells both constants were a median 2% above those of a method in VASP, whose static constant erred by about 25% against measured oxides. That one was 1.6 to 1.8 times too high for five of nine films with much La or Zr, and only 0.4 to 0.6 of the four highest measured constants, those of Nb₂O₅, SrTa₂O₆, LaLuO₃ and a bismuth borate.", "electronic_dielectric_constant": 5.08, "static_dielectric_constant": 31.1, "mean_born_charges_e": {"Bi": 4.7, "O": -2.61, "Ta": 6.57, "Te": 4.75, "Ti": 5.14}}, "run_times": ["r²SCAN+rVV10 relaxation, perturbation theory with a field and Allen–Feldman sums in our DFT code (102 atoms): 688 s on 16 vCPUs (AMD EPYC)."]}